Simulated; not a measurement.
{"step": "SiH2I2* → SiH2I* + I*", "covered_by": "Nb*, 26 in the cell, or 16.9 a nm²", "face": "NbSi₂(10-12)", "about": "Part of a network of reactions for the thermal atomic layer deposition of NbSi2 on itself. The slab was cut from the crystal at rev-vdW-DF2's lattice (a = 4.810, c = 6.607 Å), and is 7.6 Å thick, with its lowest 52% of atoms held and Si outermost. In rev-vdW-DF2 it had the lowest surface energy, by only 1 to 3%, of 24 endings of 6 low-index faces that aren't polar, each in its smallest cell, at chemical potentials midway between those of the film's equilibria with its two neighbouring solids. In rev-vdW-DF2's tests of this slab with Cl, CO and an adatom, a finer k-mesh than the energies' moved an energy of adsorption by up to 0.006 eV (0.5%), a wider cell (where the site was the same) by 0.01 eV (1.0%), and more held layers by 0.03 eV (2.5%), where the percentages are of those energies' mean size.", "method": "Plane-wave PAW DFT in our DFT code. rev-vdW-DF2 made the structures and vibrations, from starts that learned potentials proposed, and r²SCAN+rVV10, optB88-vdW and RPBE are single points on those structures. optB88-vdW is close kin to rev-vdW-DF2, so their agreement shows little. RPBE has no dispersion, so it binds large fragments too weakly, to the slab and to each other. A star marks what is adsorbed. Energies are electronic, with no zero-point energy unless they say so. PET-MAD ran with D3 dispersion. The slab is Nb27Si60, with its lowest 45 atoms held, in a cell of 1.53 nm² by 30 Å, with a dipole correction. Its k-mesh is 2×2 shifted for structures and 3×3 shifted for energies, which are extrapolated from a Gaussian smearing of 0.2 eV. Each energy had a search for lower electronic states. rev-vdW-DF2's also tested for a magnet, and the other methods have spin only where it found one. In a bond or a structure the slab's atoms are marked (s) and the layer's (l), and z is from the slab's highest atom under the layer alone. Atoms count as bonded within 1.22 times the sum of their covalent radii plus 0.1 Å, and hollows of different stacking aren't told apart. Wavenumbers are with the slab held still, so by the reduced mass the stretch of a bond to one of its atoms is too low, by up to about half where that atom is much the lighter. The layer is held still too, so the stretch of a heavy atom's bond to one of its light atoms can be several times too low. The layer serves as the surface. Its atoms stay near their places in the lowest arrangement found in which all touch the slab, and none of the slab's moves by over about 1.8 Å. Each energy is taken against that layer alone. Whatever the equation names is added to the whole layer. Whether such a layer would form, or last at a process's temperature, isn't tested here. Each reactant and product is at its lowest found, in a cell of its own with the whole layer. But SiH2I2* was sought by landing the free molecule, so a lower form may lie behind a barrier. A path may pass through such a form, and the values still count from the given one.", "the_layer_alone_in_rev-vdW-DF2": {"copies_by_their_bonds": {"Nb to 1 Si": 9, "Nb to 1 Nb and 2 Si": 4, "Nb to 2 Nb and 5 Si": 3, "Nb to 1 Nb and 3 Si": 3, "Nb to 3 Nb and 4 Si": 3, "Nb to 2 Nb and 3 Si": 2, "Nb to 1 Nb and 1 Si": 1, "Nb to 2 Nb and 4 Si": 1}, "contacts_of_bonding_length_between_copies": {"Nb–Nb": 82}, "it_rebuilds_the_face": "It moves atoms of the slab by up to about 1.8 Å."}, "search": "The learned potential PET-MAD began 36 scans and 80 guesses with the bonds half made, and refined the lowest. DFT tried 4 of its lowest paths, and a lower one may exist. Moves between sites are taken to be faster than the step.", "known_errors": ["Against 15 barriers of small molecules on Ru, Rh, Ir and NiAl, derived from measurements (three are those of functionals that match molecular beams, one of them RPBE), the mean absolute error was 0.41 eV (46% of the mean size) in rev-vdW-DF2, 0.50 (55%) in r²SCAN+rVV10, 0.35 (39%) in optB88-vdW and 0.16 (18%) in RPBE. On average rev-vdW-DF2 put the 7 from the gas 0.56 eV (77%) too low, the 5 splittings on the surface 0.29 eV (31%) too low and the 3 recombinations 0.28 eV (22%) too high. In rev-vdW-DF2, 29 differences between them of over 0.2 eV (0.87 on average) were 58% off, and 86% had the right sign. So rev-vdW-DF2 missed our pass mark (0.2 eV and 25%, with differences under 50% off and 85% right in sign). RPBE met it. Trends between faces are barely tested. No measured case had a halogen, a precursor or a large ligand, or was on Mo or a silicide.", "That check is of clean faces. Among spectators only two values were checked, water's binding among O on Ru and CO's barrier to burning among O on Rh (with 0.44 of a layer, against the measured 0.5), and the mean absolute error was 0.18 eV (20% of the mean size) in rev-vdW-DF2, 0.33 (37%) in r²SCAN+rVV10, 0.18 (21%) in optB88-vdW and 0.27 (30%) in RPBE. These are too few for a pass.", "A lower arrangement may exist. A fragment that is no step's reactant has seldom had such a start.", "Of 161 random states and tops on covered faces, a search twice as long from another seed found one lower by over 0.1 eV for 29 (18%), by 1.12 eV at most, and only a higher one for 25. It found one for 1 of the 2 that had none.", "In 14 random cases with no spin in the narrower cells, VASP's r²SCAN+rVV10 gave the saddles' heights over their two ends within 0.008 eV of this program's on average (1.0% of their mean size), and 0.04 eV at worst."], "outcome": "On the lowest proposed path DFT found no saddle, and its start relaxed straight to the products. The top is no stationary point: DFT relaxed it with its reacting coordinates held where PET-MAD's path was highest, and with springs on any other bond within the adsorbate that was about to part. Its distances from the slab were held too, as a first relaxation slid away from that point or was otherwise unsound.", "top_above_the_free_molecule_eV": {"covered": {"rev-vdW-DF2": -1.27, "r²SCAN+rVV10": -1.31, "optB88-vdW": -1.32, "RPBE": -0.51, "range": "0.81 eV, 73% of their mean size (0.05 eV without RPBE)", "signs": "agree"}, "clean": {"rev-vdW-DF2": -1.55, "r²SCAN+rVV10": -1.6, "optB88-vdW": -1.48, "RPBE": -0.3}}, "top_above_the_products_eV": {"covered": {"rev-vdW-DF2": 3.51, "r²SCAN+rVV10": 4.0, "optB88-vdW": 3.42, "RPBE": 3.44, "range": "0.58 eV, 16% of their mean size (0.58 eV without RPBE)"}, "clean": {"rev-vdW-DF2": 0.84, "r²SCAN+rVV10": 0.86, "optB88-vdW": 0.71, "RPBE": 0.87}}, "rates": {"about": "By transition-state theory, at kT/h over the highest in free energy of the top and the two sides, with no tunnelling, diffusion or count of equivalent paths. Where two fragments meet, a constant is per site, and is to be multiplied by both coverages. The adsorbate's atoms vibrate harmonically on a rigid slab, with imaginary modes and those under 50 cm⁻¹ raised to that, which understates the entropy of what is loosely bound. They leave out the layer's own vibrations and the entropy of its arrangements. The reactants apart have no energy here, so no rise to them is counted.", "°C": [200, 300, 400], "backward": {"rev-vdW-DF2_zero_point_change_to_the_top_eV": 0.0, "rev-vdW-DF2_prefactor_over_the_top_at_300_°C_per_s": "1.7e+13", "log10_rate_constant_per_s": {"rev-vdW-DF2": [-24.3, -17.7, -13.1], "r²SCAN+rVV10": [-29.5, -22.0, -16.7], "optB88-vdW": [-23.3, -16.9, -12.4], "RPBE": [-23.6, -17.1, -12.5], "range": [6.2, 5.1, 4.3], "range_without_RPBE": [6.2, 5.1, 4.3]}}}, "in_rev-vdW-DF2": {"apart": {"I*": "I to 3 Nb", "SiH2I*": "Si to 4 Nb; H to 1 Nb (×2)"}, "along_the_path": {"top": {"eV_against_the_top_on_the_structures_mesh": 0.0, "parting_I1–Si2_Å": 2.83, "bonded": "I to 3 Nb"}, "after": {"eV_against_the_top_on_the_structures_mesh": -5.14, "parting_I1–Si2_Å": 4.63, "bonded": "I to 3 Nb (×2); Si to 5 Nb; H to 1 Nb (×2)"}}, "at_the_top": {"bonds_to_the_slab_Å": {"I1–Nb(l)": [2.96, 2.97, 2.99]}, "own_bonds_Å": {"I1–Si2": 2.83, "Si2–H3": 1.5, "Si2–H4": 1.5, "Si2–I5": 2.46}, "bader_charge_e": -0.45, "bader_charges_e": {"I1": -0.48, "Si2": 1.8, "H3": -0.63, "H4": -0.63, "I5": -0.51}, "work_function_eV": {"the_layer_alone": 4.13, "with_it": 4.12}, "wavenumbers_cm-1": "3i 4 25 32 58 78 92 133 280 338 578 635 871 2092 2136", "structure_Å": "I1 0.00 0.00 3.35; Si2 -0.32 -1.23 5.87; H3 0.90 -0.94 6.69; H4 -1.51 -0.57 6.50; I5 -0.69 -3.66 5.83; Nb(l) 1.07 -1.36 0.94; Nb(l) -2.08 -0.32 1.27; Nb(l) -1.21 2.42 2.09"}}, "notes": ["SiH2I2* has no energy on this layer, as no state was found in which both stay whole.", "Past the top further bonds part, to give SiH2* + 2 I*, so the path doesn't end at the equation's products.", "The two faces' tops are bound in unlike ways, so their difference includes a change of path."], "doubts": ["Some of these results are doubtful; see the notes after them."], "notes_on_the_results": {"doubts": ["I* moves distant atoms of the slab or the layer by up to 1.39 Å, so its energy may include a change of the face itself.", "In rev-vdW-DF2 2 of 4 starts of SiH2I* didn't stay as they were. The lowest of those became 2 H* + I* + Si*, 4.16 eV below the given state, which may be short-lived.", "SiH2I* on the clean face is 0.26 eV higher in rev-vdW-DF2 in the lowest pose found with no bond past the usual limit.", "The top moves distant atoms of the slab or the layer by up to 1.58 Å, so its energy may include a change of the face itself.", "The layer itself may not last. In rev-vdW-DF2 a structure of it in which one of the slab's atoms left its site lay 1.15 eV lower, and was set aside."]}, "run_times": ["a search for a fragment's layers with the learned potential PET-MAD (117 atoms): 2,998 s on 16 vCPUs (AMD EPYC).", "anneals by molecular dynamics, and relaxations with a learned potential, and not DFT (113 atoms): 100 s on one shared H100.", "relaxations with a learned potential, and not DFT (113 atoms): 2 s on one shared H100.", "rev-vdW-DF2 relaxation of a slab in our DFT code, 5 runs (113 atoms): 169 to 386 s each on 16 vCPUs (AMD EPYC, Intel Xeon).", "rev-vdW-DF2 single point on a slab in our DFT code, with a search for lower electronic states, 6 runs (113 to 118 atoms): 52 to 1,480 s each on 16 vCPUs (AMD EPYC, Intel Xeon).", "a search for a fragment's poses with the learned potential PET-MAD (118 atoms): 2,305 s on 16 vCPUs (Intel Xeon).", "a search for a step's saddles with the learned potential PET-MAD, 2 runs (118 atoms): 1,980 to 4,147 s each on 16 vCPUs (AMD EPYC).", "rev-vdW-DF2 search for a saddle and its ends in our DFT code, with the learned potential PET-MAD choosing the steps, 2 runs (118 atoms): 2,869 to 5,227 s each on 16 vCPUs (AMD EPYC).", "r²SCAN+rVV10 single point on a slab in our DFT code, with a search for lower electronic states, 3 runs (113 to 118 atoms): 257 to 294 s each on 16 vCPUs (AMD EPYC, Intel Xeon).", "optB88-vdW single point on a slab in our DFT code, with a search for lower electronic states, 3 runs (113 to 118 atoms): 126 to 159 s each on 16 vCPUs (Intel Xeon).", "RPBE single point on a slab in our DFT code, with a search for lower electronic states, 3 runs (113 to 118 atoms): 78 to 131 s each on 16 vCPUs (AMD EPYC, Intel Xeon).", "rev-vdW-DF2 relaxation of a held top in our DFT code, with the learned potential PET-MAD choosing the steps, 2 runs (118 atoms): 113 to 194 s each on 16 vCPUs (AMD EPYC).", "rev-vdW-DF2 force constants of an adsorbate by finite differences in our DFT code (118 atoms): 1,027 s on 16 vCPUs (Intel Xeon)."]}